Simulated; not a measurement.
{"formula": "CsCa(NO2)3", "space_group": "R3", "property": "Seebeck coefficient against doping and temperature", "of": {"carriers": "electrons"}, "method": {"name": "Boltzmann equation at a constant relaxation time, on HSE06's bands with spin–orbit coupling, as our own script fitted them to its levels and r²SCAN's", "program": "The DFT code and BoltzTraP2 26.3.1", "known_error": "In our only tests with gaps over 1 eV in r²SCAN, on three oxides and TiCoSb, whose gaps reach 2.2 eV, it fell short of all 14 measured coefficients, typically by a third."}, "notes": ["BoltzTraP2 interpolated the bands from 49 k-points that symmetry leaves distinct, and misses further points near the edges by about 1 meV.", "Each mass is that of one parabolic band with as many electrons and the same conductivity or Seebeck coefficient.", "The values without an axis are for grains of all orientations side by side.", "While one sign of carrier conducts, the coefficient depends on how the relaxation time changes with energy, and not on its length. The second set of values has scattering in proportion to the density of states, which in doped crystals missed measurements by more, nearly always falling short, and sometimes had the wrong sign.", "Doping only moves the Fermi level in the static crystal's bands, which is crude at 10²¹ per cm³. Phonon drag and polarons are left out, and whether the crystal can be so doped or so heated isn't calculated.", "The remaining notes are on the crystal's structure and ground state.", "The gap in r²SCAN is typically 20 to 30% too narrow, by our tests."], "caution": "Some of these results are doubtful; see the notes after them.", "values": {"net_doping_per_cm3": [1e+18, 1e+19, 1e+20, 1e+21], "seebeck_coefficient_microvolt_per_K": {"300 K": [-743, -545, -348, -159], "600 K": [-816, -618, -420, -223], "900 K": [-849, -651, -452, -254]}, "seebeck_coefficient_with_scattering_by_density_of_states_microvolt_per_K": {"300 K": [-681, -483, -286, -100], "600 K": [-770, -572, -374, -178], "900 K": [-814, -616, -418, -220]}, "seebeck_coefficient_by_axis_microvolt_per_K": {"a": {"300 K": [-742, -544, -346, -157], "600 K": [-814, -616, -418, -221], "900 K": [-847, -649, -450, -252]}, "c": {"300 K": [-746, -548, -351, -162], "600 K": [-821, -622, -424, -228], "900 K": [-854, -656, -457, -259]}}, "conductivity_over_relaxation_time_1e18_per_ohm_m_s": {"300 K": [0.0053, 0.053, 0.52, 4.4], "600 K": [0.0027, 0.027, 0.27, 2.5], "900 K": [0.0017, 0.017, 0.17, 1.6]}, "conductivity_over_relaxation_time_by_axis_1e18_per_ohm_m_s": {"a": {"300 K": [0.0056, 0.056, 0.55, 4.7], "600 K": [0.0029, 0.029, 0.28, 2.6], "900 K": [0.0018, 0.018, 0.18, 1.6]}, "c": {"300 K": [0.0046, 0.046, 0.45, 3.9], "600 K": [0.0024, 0.024, 0.24, 2.2], "900 K": [0.0015, 0.015, 0.15, 1.4]}}, "fermi_level_above_the_conduction_band_bottom_eV": {"300 K": [-0.17, -0.11, -0.05, 0.02], "600 K": [-0.4, -0.28, -0.16, -0.04], "900 K": [-0.66, -0.48, -0.3, -0.12]}, "conductivity_mass_in_electron_masses": {"300 K": [5.3, 5.3, 5.4, 6.4], "600 K": [10, 10, 10, 12], "900 K": [17, 17, 17, 18]}, "seebeck_mass_in_electron_masses": {"300 K": [6.9, 6.9, 6.9, 6.6], "600 K": [6.1, 6.1, 6.1, 5.8], "900 K": [5.2, 5.2, 5.2, 5.0]}, "highest_power_factor_over_relaxation_time_1e10_W_per_m_K2_s": {"300 K": 11, "600 K": 12, "900 K": 10}, "doping_at_that_power_factor_per_cm3": {"300 K": 7e+20, "600 K": 1e+21, "900 K": 1e+21}, "seebeck_coefficient_at_that_power_factor_microvolt_per_K": {"300 K": -183, "600 K": -223, "900 K": -254}, "gap_of_these_bands_eV": 4.65}, "structure": {"cell": {"a": 7.803, "c": 9.616}, "sites": [["Cs", "3a", 0, 0, 0], ["Ca", "3a", 0, 0, 0.4661], ["N", "9b", 0.1744, 0.7939, 0.3122], ["O", "9b", 0.0088, 0.7756, 0.2835], ["O", "9b", 0.104, 0.3608, 0.4178]], "relaxed_in": "r²SCAN", "starting_structure": "a calculated one from the Materials Project"}, "ground_state": {"method": "r²SCAN", "program": "dft", "energy_above_hull_meV_per_atom": 108, "magnetic_order": "none"}, "notes_on_the_results": {"notes": ["The electrons are so heavy that they may hop rather than move in bands, which the calculation assumes.", "The bands are r²SCAN's, corrected by a fit to HSE06's own levels at 54 k-points. Near the edges the fit misses a point that is left out of it by about 1 meV, on average.", "The bands have a gap of 4.65 eV, against a gap of 3.13 eV in r²SCAN with spin–orbit coupling.", "Within 0.3 eV of their bottom, the conduction bands have minima at the zone-boundary point k = (0.5, 0, 0.5) (3 valleys), at a point near k = (0.4, −0.22, 0.58) (6 valleys, 0.14 eV higher) and at the zone-boundary point k = (0, 0.5, 1) (3 valleys, 0.20 eV higher). Here k is in the reciprocal axes of the conventional cell. Valleys with a barrier of under 15 meV between them count as one.", "The highest power factor is sought among the dopings of 10¹⁷ to 10²¹ per cm³ that give the coefficient the carriers' own sign, and leave the Fermi level within 0.5 eV of the gap. At 600 and 900 K it is still rising at one of those limits."]}, "run_times": {"this_property": ["r²SCAN+SOC single point with band energies, 3 runs (11 atoms, 54 k-points): from 8 s (bands at 43 k-points) to 19 s (bands at 46 k-points) on 16 vCPUs, summing to 35 s.", "Gaussian-process model of a hybrid's correction to the bands, 3 runs: 1 to 3 s each on 4 vCPUs (AMD EPYC), summing to 6 s.", "HSE06+SOC single point with band energies, 2 runs (11 atoms, 32 k-points, light settings): 2.5 min (bands at 20 k-points) and 3.4 min (bands at 26 k-points) on 16 vCPUs (Intel Xeon).", "BoltzTraP2, band interpolation and Boltzmann transport (11 atoms, 16 bands, 49 irreducible k-points): 7 s on 4 vCPUs (AMD EPYC).", "BoltzTraP2, band interpolation and search for valleys (11 atoms, 16 bands, 49 irreducible k-points): 3 s on 4 vCPUs (AMD EPYC).", "Together these used 1.7 vCPU-hours."]}}